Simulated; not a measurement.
{"formula": "Nb2Sb2S7", "space_group": "Imm2", "property": "refractive index and optical absorption", "method": {"name": "r²SCAN+rVV10 by independent particles, moved to HSE06's gap, without excitons, local fields, phonons or spin–orbit coupling", "program": "dft", "known_error": "In our tests on 54 crystals with direct gaps over 1.2 eV, it missed the refractive index measured below the gap by 3% on average, while Abbe numbers were about a quarter too high, and absorption near the edge was often only half the measured."}, "notes": ["If p, d or f levels of Sb form a band edge, spin–orbit coupling mixes them, which can brighten a weak or forbidden transition, though not one that parity forbids.", "Coordinates of k are in the reciprocal axes of the conventional cell."], "caution": "Some of these results are doubtful; see the notes after them.", "structure": {"cell": {"a": 3.491, "b": 13.279, "c": 12.044}, "sites": [["Nb", "2a", 0, 0, 0], ["Nb", "2b", 0, 0.5, 0.2544], ["Sb", "4d", 0, 0.201, 0.5267], ["S", "2a", 0, 0, 0.5938], ["S", "4d", 0, 0.1147, 0.8455], ["S", "4d", 0, 0.3078, 0.1728], ["S", "4d", 0, 0.39, 0.5839]], "relaxed_in": "r²SCAN+rVV10", "starting_structure": "a calculated one from the Alexandria database"}, "values": {"refractive_index_at_long_wavelengths": 3.51, "electronic_permittivity": 12.4, "refractive_index_at_589_nm": 3.66, "refractive_index_at_589_nm_by_polarisation": {"along a": 3.15, "along b": 4.82, "along c": 3.02}, "birefringence_at_long_wavelengths": 0.582, "birefringence_at_589_nm": 1.791, "abbe_number": null, "onset_of_direct_absorption_at_1_per_μm_eV": 1.05, "onset_above_band_gap_eV": 0.23, "onset_of_direct_absorption_at_10_per_μm_eV": 1.11, "direct_absorption_at_589_nm_per_μm": 16, "efficiency_of_an_ideal_solar_cell_0.5_μm_thick_by_direct_absorption_percent": 22.4}, "ground_state": {"method": "r²SCAN+rVV10", "program": "dft", "energy_above_hull_meV_per_atom": 98, "magnetic_order": "none"}, "notes_on_the_results": {"notes": ["Every transition is moved up by 0.33 eV, which makes the least direct gap 1.03 eV, as in HSE06. The band gap in HSE06 is 0.82 eV, and without phonons nothing is absorbed between the two.", "The transition across r²SCAN+rVV10's least direct gap, at a point near k = (0.27, 0, 0), is weak: its Kane energy 2|p|²/m is 0.36 eV, as a mean over polarisations (1.0 along a, 0.00 along b and 0.04 along c). The first transition at that point whose mean Kane energy is 1 eV or more lies 1.14 eV higher. But absorption is strong just above that gap, so the transition across the least direct gap doesn't describe the edge.", "The polarisations' onsets lie close together: their spread, from where one reaches 1 per μm to where all do, is 0.06 eV.", "Up to 8 eV, the mean ε₂, smoothed by 0.1 eV, has peaks of 9.9 at 1.2 eV, 9.4 at 2.5 eV, 9.4 at 3.3 eV and 13 at 4.8 eV.", "Light of 589 nm lies above the direct gap, so the index there is the real part of a complex one, which we haven't tested and which can change fast with the wavelength. The mean index rises by 0.2797 from 656 to 486 nm, for an Abbe number of 9.5, which doesn't count, since the crystal absorbs at or near those wavelengths.", "The mean indices, the absorption, its onsets and the efficiency are from n and k averaged over the three principal polarisations, whose permittivities are the eigenvalues of the complex tensor. The electronic permittivity is the mean of those eigenvalues in the static limit, and so needn't be the mean index squared. At 589 nm the three polarisations have indices of 3.02, 3.15 and 4.82, and coefficients 4πk/λ of 4.3, 10 and 34 per μm. Where the polarisations differ much, a real film or powder can be far from their mean, depending on its grains' size and orientation.", "Sunlight (AM1.5G) offers 53.3 mA/cm² above the band gap of 0.82 eV, of which a film 500 nm thick on a mirror, with no reflection at its front, absorbs 46.0 by direct transitions. With only the radiative loss of a perfect absorber with that gap, a film's efficiency would be 22.4%.", "The onsets share the error of HSE06's gap. In our tests on 27 semiconductors to which it gave under 1 eV, HSE06 missed the measured gap by 0.2 eV on average.", "The remaining notes are on the crystal's structure and ground state.", "In r²SCAN+rVV10, a gap as narrow as this crystal's is often half the real one, or less."]}, "run_times": {"this_property": ["HSE06 single point with band energies (11 atoms, 81 k-points, bands at 10 k-points): 39 s on 16 vCPUs (AMD EPYC).", "HSE06 single point (11 atoms, 81 k-points): 30 s on 16 vCPUs (AMD EPYC).", "r²SCAN+rVV10 single point with independent-particle optics (11 atoms, 135 k-points, 110 bands, k·p interpolation between the k-points): 85 s on 4 vCPUs (AMD EPYC).", "r²SCAN+rVV10 single point with independent-particle optics (11 atoms, 135 k-points, 1 k-point for the optics, 27 empty bands): 68 s on 4 vCPUs (AMD EPYC).", "Together these used 29 vCPU-minutes."]}}